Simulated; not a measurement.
{"formula": "LiTlUSe3", "space_group": "Cmcm", "property": "Bader charges", "method": {"name": "r²SCAN+rVV10, with Bader's analysis of the density", "program": "our DFT code", "known_error": "In our tests on over 100 crystals, our DFT code's and VASP's mean charges of an element differed by 0.01 e in the median, and by about 0.3 e at most, in perchlorates, where our DFT code's match a calculation with all the electrons."}, "notes": ["Sites are numbered by element in the order of the structure's list, and are given only where an element's atoms differ by 0.05 e or more.", "A Bader charge is not an oxidation state: in a salt it's usually smaller, and in an alloy it also counts how the atoms share the space.", "Our own script averages the atoms' charges, and gives any maximum of the density on a bond between two like atoms of a non-metal or metalloid to those atoms.", "The values leave out spin–orbit coupling.", "The remaining notes are on the crystal's structure and ground state.", "A partly filled 5f shell has several states in r²SCAN, and a calculation can end in one that is up to 0.1 eV per atom above the lowest, with another gap and another ranking of the magnetic orders.", "The ground state's moments on uranium are the spins alone, without the orbital moments that spin–orbit coupling brings. The real moments on uranium, and their order, may be quite different, or they may vanish.", "r²SCAN puts the filled 5f levels of uranium too high and the empty ones too low, so the real gap may be much wider than r²SCAN's.", "With spin–orbit coupling a gap in r²SCAN+rVV10 is usually too narrow, so it needn't be nearer the real one than the gap without.", "r²SCAN+rVV10 can choose the wrong magnetic order, or give one to a crystal that really has none."], "caution": "The crystal's structure or ground state is in some doubt; see the notes after the results.", "structure": {"cell": {"a": 4.239, "b": 13.754, "c": 10.988}, "sites": [["Li", "4c", 0, 0.456, 0.25], ["Tl", "4c", 0, 0.7378, 0.25], ["U", "4a", 0, 0, 0], ["Se", "4c", 0, 0.0585, 0.25], ["Se", "8f", 0, 0.3684, 0.0494]], "relaxed_in": "r²SCAN+rVV10", "starting_structure": "a calculated one from the Open Quantum Materials Database"}, "values": {"mean_charges_e": {"Li": 0.87, "Tl": 0.61, "U": 1.97, "Se": -1.15}, "charges_of_unlike_sites_e": {"Se1": -1.22, "Se2": -1.11}, "mean_basin_volumes_Å3": {"Li": 3.5, "Tl": 30.9, "U": 20.9, "Se": 34.9}}, "ground_state": {"method": "r²SCAN+rVV10", "program": "our DFT code", "energy_above_hull_meV_per_atom": 16, "magnetic_order": "antiferromagnetic"}, "notes_on_the_results": {"notes": ["The remaining notes are on the crystal's structure and ground state.", "In its magnetic order, a distortion shifts atoms by up to 0.02 Å, which is averaged out in the structure that is given.", "The ground state's band edges weren't searched for again with spin–orbit coupling, so its gap with that may be too wide."]}, "run_times": {"this_property": ["Our DFT code, r²SCAN+rVV10 single point with Bader charges, with its SCF unconverged (24 atoms, 144 k-points, spin-polarised): 9.4 min on 16 vCPUs (Intel Xeon).", "Our DFT code, r²SCAN+rVV10 single point with Bader charges (24 atoms, 144 k-points, spin-polarised): 15 min on 32 vCPUs (Intel Xeon).", "Together these used 10 vCPU-hours."]}}